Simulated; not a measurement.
{"material": "CoSi on β-Ga₂O₃(100)", "family": "contacts to zinc oxide and gallium oxide", "design": {"semiconductor": "beta-Ga2O3", "face": "(100)", "contact": "CoSi"}, "name": "CoSi on β-Ga₂O₃(100)", "semiconductor": "beta-Ga2O3", "semiconductor_face": "(100)", "contact": "CoSi", "contact_structure": "FeSi type", "contact_space_group": "P2_13", "spin": "none, so any magnetic order is left out", "terminating_element": null, "segregated_element": null, "method": "Periodic cells of alternating semiconductor and contact, each with two interfaces and its own orientation of the contact, which takes the strain. The learned potential PET-MAD chose each cell's endings and arrangement. The DFT code then relaxed all but the semiconductor's middle in r²SCAN (PAW, 480 eV). A barrier joins r²SCAN's Fermi level to the bulk's HSE06 band edges through the electrostatic potential in that middle. It and the interface energy are means of the cell's two interfaces. The interface energy is against the bulk semiconductor and the strained contact, whose strain energy is the learned potential's, at the chemical potentials given, which are in the middle of any range that is left free, and against the pure element for any added atoms. That with no reservoir has each cell at the potentials that favour it least, of those that the two crystals allow. A relaxation has settled once its forces are under 0.12 eV/Å and the next step promises under 0.03 eV, or once they are under 0.35 eV/Å and two steps have gained under 0.03 eV.", "check_against_measurements": {"summary": "This method failed its comparison with measurements on such contacts. Against published electron barriers of 28 contacts on ZnO and β-Ga₂O₃, it was 0.57 eV off (root mean square), and 0.28 eV too low on average. The difference between two contacts was 0.75 eV off, which is worse than the 0.25 eV of predicting none, as it makes barriers vary with the metal far more than measured ones do. Compounds and interface energies are unchecked. That comparison came before the search was made to favour stoichiometric faces, and a rerun of most of its cases was still worse than predicting none. The calculated gaps of ZnO and β-Ga₂O₃ are only 2.50 and 4.19 eV, against a measured 3.35 (as quoted in Allen's thesis, University of Canterbury, 2008) and 4.88 (as quoted by Mock et al., Physical Review B 96, 245205, 2017), so hole barriers are probably too low. So these values are this method's, and aren't known to be a real contact's.", "properties": {}}, "notes": ["with one cell, the barrier is that of the arrangement found, and another search could give a different one", "every interface is clean and at 0 K; the search lets the outer 3 to 4 Å of each crystal mix, which for a reactive metal can take up most or all of the contact, as that may be only 11 Å thick", "the search is short and can miss the lowest arrangement, and the barriers have no image lowering or band bending", "the k-mesh is shifted to leave out the zone's centre, so states at a band's very edge aren't sampled; a negative barrier means that the Fermi level lies in the band, and its size is rough", "in choosing the cells, any more or less O than a stoichiometric face has was priced at whichever end of the semiconductor's range of chemical potentials favours it least"], "caution": "Some of these results are doubtful; see the notes after them.", "electron_barrier_eV": -0.02, "hole_barrier_eV": 4.2, "hse06_band_gap_eV": 4.19, "interface_energy_J_per_m2": 1.95, "interface_energy_with_no_reservoir_J_per_m2": 1.95, "values_are": "means over the cells", "cells_without_a_result": 0, "barrier_standard_error_eV": 0.27, "barrier_standard_error_is": "from the 0.27 eV by which such a contact's cells usually scatter", "chemical_potentials_against_the_elements_eV": {"Ga": -2.61, "O": -1.74, "Co": -0.49, "Si": -0.49}, "cells": [{"contact_face": "(100)", "contact_strains_percent": [-2.0, -6.3], "area_angstrom2": 35.3, "formula": "Co24Ga32O48Si24", "electron_barrier_eV": -0.02, "hole_barrier_eV": 4.2, "interface_energy_J_per_m2": 1.95, "k_mesh": [6, 4, 1], "largest_force_eV_per_angstrom": 0.109, "relaxation_settled": true, "thickest_mixed_layer_angstrom": 0.0, "contact_atoms": 48, "contact_atoms_over_3.6_angstrom_from_the_semiconductors": 32, "structure_from_the_learned_potential": {"lattice_angstrom": [[0.0, 5.808, 0.0], [-6.077, 0.0, 0.0], [2.34, -0.631, 38.021]], "species": ["Co", "Co", "Si", "Si", "Si", "Si", "Co", "Co", "Co", "Co", "Si", "Si", "Co", "Co", "Si", "Si", "O", "Ga", "O", "O", "O", "Ga", "Ga", "Ga", "O", "O", "O", "O", "Ga", "Ga", "Ga", "Ga", "O", "O", "O", "O", "O", "O", "O", "O", "Ga", "Ga", "Ga", "Ga", "O", "O", "O", "O", "Ga", "Ga", "Ga", "Ga", "O", "O", "O", "O", "O", "O", "O", "O", "Ga", "Ga", "Ga", "Ga", "O", "O", "O", "O", "Ga", "Ga", "Ga", "Ga", "O", "O", "O", "O", "O", "O", "O", "O", "Ga", "Ga", "Ga", "Ga", "O", "O", "O", "O", "Ga", "Ga", "Ga", "O", "O", "Ga", "O", "O", "Si", "Si", "Co", "Co", "Si", "Si", "Co", "Co", "Co", "Co", "Si", "Si", "Si", "Si", "Co", "Co", "Co", "Co", "Si", "Si", "Si", "Si", "Co", "Co", "Co", "Co", "Si", "Si", "Si", "Si", "Co", "Co"], "cartesian_positions_angstrom": [[-5.996, 4.086, -16.117], [-2.96, 1.188, -16.103], [-5.116, 0.304, -16.026], [-2.086, 3.206, -16.008], [-1.523, 5.525, -15.167], [-4.554, 2.617, -15.161], [-3.598, 4.696, -15.164], [-0.565, 1.804, -15.148], [-5.762, 5.55, -13.909], [-2.751, 2.63, -13.816], [-0.548, 3.507, -13.691], [-3.582, 0.592, -13.652], [-2.116, 4.882, -12.95], [-5.193, 2.005, -12.922], [-4.29, 4.155, -12.892], [-1.228, 1.149, -12.836], [-4.556, 4.307, -11.034], [-2.992, 2.86, -10.944], [-1.52, 1.511, -11.007], [-1.544, 4.239, -10.999], [-4.528, 1.646, -10.991], [-0.005, 2.969, -10.881], [-4.554, 0.074, -10.033], [-1.533, 5.76, -9.936], [-3.026, 2.9, -8.999], [-6.059, 0.043, -9.004], [-3.065, 0.055, -8.986], [-0.002, 2.909, -8.98], [-4.544, 2.916, -7.908], [-1.522, 2.909, -7.889], [-6.069, 5.738, -7.032], [-3.046, 5.738, -7.025], [-1.519, 4.535, -7.059], [-4.556, 4.517, -7.028], [-4.557, 1.342, -6.924], [-1.517, 1.335, -6.923], [-3.037, 0.149, -5.08], [0.001, 0.148, -5.083], [-3.038, 2.77, -4.931], [0.0, 2.77, -4.931], [-1.519, 1.561, -4.864], [-4.557, 1.561, -4.864], [-3.038, 4.38, -4.054], [0.0, 4.38, -4.054], [-1.519, 4.423, -3.02], [-4.557, 4.423, -3.02], [-1.519, 1.426, -2.931], [-4.557, 1.426, -2.931], [0.0, 1.469, -1.897], [-3.038, 1.469, -1.897], [-1.519, 4.288, -1.087], [-4.557, 4.288, -1.087], [0.0, 3.079, -1.02], [-3.038, 3.079, -1.02], [0.0, 5.69, -0.913], [-3.038, 5.69, -0.913], [-1.519, 4.504, 0.913], [-4.557, 4.504, 0.913], [-1.519, 1.308, 1.02], [-4.557, 1.308, 1.02], [0.0, 0.099, 1.087], [-3.038, 0.099, 1.087], [-1.519, 2.918, 1.897], [-4.557, 2.918, 1.897], [0.0, 2.961, 2.931], [-3.038, 2.961, 2.931], [0.0, 5.772, 3.02], [-3.038, 5.772, 3.02], [-4.557, 0.006, 4.054], [-1.519, 0.006, 4.054], [0.0, 2.826, 4.864], [-3.038, 2.826, 4.864], [-4.557, 1.616, 4.931], [-1.519, 1.616, 4.931], [-4.558, 4.239, 5.08], [-1.517, 4.239, 5.083], [-6.074, 3.045, 6.919], [-3.041, 3.048, 6.923], [-3.038, 5.66, 7.048], [-6.078, 5.676, 7.054], [-4.565, 4.458, 7.024], [-1.515, 4.456, 7.031], [-3.044, 1.469, 7.891], [-6.059, 1.482, 7.917], [-1.524, 1.509, 8.978], [-4.581, 4.33, 8.983], [-1.51, 4.319, 8.999], [-4.541, 1.488, 9.009], [-3.054, 4.289, 9.947], [-6.077, 4.432, 10.013], [-1.525, 1.528, 10.878], [-6.063, 0.197, 10.957], [-3.022, 0.054, 10.984], [-4.516, 1.394, 10.964], [-3.075, 2.78, 11.033], [0.003, 2.872, 11.042], [-2.738, 5.526, 12.815], [-5.818, 2.719, 12.868], [-0.618, 0.613, 12.921], [-3.609, 3.494, 12.959], [-5.205, 4.898, 13.693], [-2.172, 1.987, 13.725], [-4.298, 1.165, 13.754], [-1.246, 4.085, 13.886], [-3.409, 4.942, 15.138], [-0.36, 2.034, 15.148], [-4.284, 2.918, 15.155], [-1.254, 0.031, 15.184], [-4.877, 0.59, 16.006], [-1.837, 3.492, 16.031], [-2.786, 1.419, 16.086], [-5.809, 4.317, 16.087], [-0.621, 0.556, 17.393], [-3.662, 3.458, 17.391], [-2.779, 5.478, 17.45], [-5.814, 2.574, 17.452], [-2.2, 1.999, 18.296], [-5.236, 4.904, 18.294], [-1.255, 4.076, 18.346], [-4.294, 1.171, 18.348], [-0.376, 2.029, 19.647], [-3.415, 4.934, 19.647], [-1.256, 5.815, 19.729], [-4.298, 2.911, 19.728], [-4.874, 0.583, 20.572], [-1.835, 3.485, 20.566], [-2.78, 1.411, 20.61], [-5.818, 4.315, 20.612]]}, "structure_relaxed_in_r2scan": {"lattice_angstrom": [[0.0, 5.808, 0.0], [-6.077, 0.0, 0.0], [2.325, -0.656, 38.026]], "species": ["Co", "Co", "Si", "Si", "Si", "Si", "Co", "Co", "Co", "Co", "Si", "Si", "Co", "Co", "Si", "Si", "O", "Ga", "O", "O", "O", "Ga", "Ga", "Ga", "O", "O", "O", "O", "Ga", "Ga", "Ga", "Ga", "O", "O", "O", "O", "O", "O", "O", "O", "Ga", "Ga", "Ga", "Ga", "O", "O", "O", "O", "Ga", "Ga", "Ga", "Ga", "O", "O", "O", "O", "O", "O", "O", "O", "Ga", "Ga", "Ga", "Ga", "O", "O", "O", "O", "Ga", "Ga", "Ga", "Ga", "O", "O", "O", "O", "O", "O", "O", "O", "Ga", "Ga", "Ga", "Ga", "O", "O", "O", "O", "Ga", "Ga", "Ga", "O", "O", "Ga", "O", "O", "Si", "Si", "Co", "Co", "Si", "Si", "Co", "Co", "Co", "Co", "Si", "Si", "Si", "Si", "Co", "Co", "Co", "Co", "Si", "Si", "Si", "Si", "Co", "Co", "Co", "Co", "Si", "Si", "Si", "Si", "Co", "Co"], "cartesian_positions_angstrom": [[-6.005, 4.101, -16.09], [-2.976, 1.206, -16.076], [-5.124, 0.321, -16.013], [-2.097, 3.224, -15.986], [-1.534, 5.55, -15.155], [-4.56, 2.635, -15.137], [-3.611, 4.709, -15.126], [-0.578, 1.818, -15.122], [-5.776, 5.568, -13.891], [-2.772, 2.655, -13.742], [-0.567, 3.537, -13.685], [-3.607, 0.619, -13.635], [-2.132, 4.914, -12.951], [-5.207, 2.031, -12.902], [-4.319, 4.188, -12.869], [-1.245, 1.166, -12.838], [-4.555, 4.315, -10.999], [-2.986, 2.841, -11.002], [-1.507, 1.495, -10.968], [-1.552, 4.216, -10.937], [-4.525, 1.65, -10.915], [-0.002, 2.965, -10.876], [-4.543, 0.072, -9.995], [-1.532, 5.748, -9.925], [-3.024, 2.895, -8.966], [-6.06, 0.031, -8.962], [-3.052, 0.044, -8.935], [-0.0, 2.912, -8.938], [-4.538, 2.915, -7.908], [-1.526, 2.913, -7.889], [-6.067, 5.727, -7.026], [-3.041, 5.727, -7.015], [-1.516, 4.52, -6.988], [-4.553, 4.506, -6.972], [-4.557, 1.34, -6.883], [-1.514, 1.337, -6.879], [-3.037, 0.158, -5.039], [0.002, 0.156, -5.042], [-3.038, 2.77, -4.931], [0.0, 2.77, -4.931], [-1.519, 1.561, -4.864], [-4.557, 1.561, -4.864], [-3.038, 4.38, -4.054], [0.0, 4.38, -4.054], [-1.519, 4.423, -3.02], [-4.557, 4.423, -3.02], [-1.519, 1.426, -2.931], [-4.557, 1.426, -2.931], [0.0, 1.469, -1.897], [-3.038, 1.469, -1.897], [-1.519, 4.288, -1.087], [-4.557, 4.288, -1.087], [0.0, 3.079, -1.02], [-3.038, 3.079, -1.02], [0.0, 5.69, -0.913], [-3.038, 5.69, -0.913], [-1.519, 4.504, 0.913], [-4.557, 4.504, 0.913], [-1.519, 1.308, 1.02], [-4.557, 1.308, 1.02], [0.0, 0.099, 1.087], [-3.038, 0.099, 1.087], [-1.519, 2.918, 1.897], [-4.557, 2.918, 1.897], [0.0, 2.961, 2.931], [-3.038, 2.961, 2.931], [0.0, 5.772, 3.02], [-3.038, 5.772, 3.02], [-4.557, 0.006, 4.054], [-1.519, 0.006, 4.054], [0.0, 2.826, 4.864], [-3.038, 2.826, 4.864], [-4.557, 1.616, 4.931], [-1.519, 1.616, 4.931], [-4.556, 4.23, 5.038], [-1.514, 4.23, 5.041], [-6.07, 3.045, 6.876], [-3.034, 3.048, 6.877], [-3.028, 5.673, 6.981], [-6.072, 5.685, 6.988], [-4.556, 4.467, 7.014], [-1.508, 4.462, 7.024], [-3.039, 1.468, 7.887], [-6.051, 1.476, 7.913], [-1.517, 1.514, 8.939], [-4.564, 4.333, 8.931], [-1.5, 4.328, 8.956], [-4.534, 1.484, 8.967], [-3.044, 4.284, 9.926], [-6.059, 4.432, 9.981], [-1.506, 1.53, 10.878], [-6.042, 0.208, 10.881], [-3.007, 0.042, 10.948], [-4.497, 1.378, 11.007], [-3.07, 2.771, 10.968], [0.014, 2.884, 11.013], [-2.743, 5.53, 12.818], [-5.83, 2.732, 12.859], [-0.642, 0.622, 12.92], [-3.624, 3.506, 12.96], [-5.23, 4.91, 13.682], [-2.193, 1.998, 13.719], [-4.306, 1.176, 13.704], [-1.254, 4.086, 13.883], [-3.412, 4.946, 15.108], [-0.36, 2.041, 15.125], [-4.294, 2.917, 15.143], [-1.264, 0.038, 15.174], [-4.89, 0.584, 15.996], [-1.852, 3.484, 16.032], [-2.804, 1.409, 16.07], [-5.824, 4.31, 16.066], [-0.642, 0.556, 17.389], [-3.687, 3.456, 17.387], [-2.797, 5.472, 17.455], [-5.831, 2.569, 17.457], [-2.22, 1.998, 18.301], [-5.256, 4.905, 18.3], [-1.27, 4.07, 18.353], [-4.308, 1.165, 18.354], [-0.386, 2.018, 19.659], [-3.426, 4.924, 19.664], [-1.275, 5.814, 19.742], [-4.317, 2.909, 19.74], [-4.895, 0.573, 20.588], [-1.852, 3.474, 20.582], [-2.803, 1.409, 20.621], [-5.842, 4.31, 20.622]]}}], "notes_on_the_results": {"notes": ["at electron barriers under 0.31 eV the Fermi level is inside r²SCAN's own conduction band, whose electrons may hold the barrier up", "the valence edge is the highest level on the k-mesh, without spin–orbit coupling, so the gap and the hole barrier may be a little over this method's converged values"]}, "run_times": ["structure search with the learned potential PET-MAD, 3 runs (128 to 178 atoms): 752 to 1,144 s each on 16 vCPUs (AMD EPYC, Intel Xeon).", "r²SCAN relaxation (128 atoms): 80 s on 16 vCPUs (AMD EPYC).", "r²SCAN single point (128 atoms): 604 s on 16 vCPUs (AMD EPYC)."]}